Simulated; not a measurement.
{"formula": "Sr2Rh4PtB4", "space_group": "Fmmm", "property": "surface energy and work function", "of": {"face": "(1 1 1)", "termination": "half a plane of Rh, with Sr at 0.65 Å beneath it as cut"}, "method": {"name": "r²SCAN on a slab", "program": "dft", "known_error": "In our r²SCAN tests, work functions were 0.2 eV too low on average and up to 0.7 (37 faces of 16 crystals), and five elements' mean surface energies within 21% of measurement; compounds' are untested."}, "notes": ["The surface stress is rough: in our test on one face of a metal, it went from 0.8 to 1.9 N/m with the mesh and the thickness.", "The cut leaves half of one plane on each side, and a face that ends in a whole plane can have very different values.", "The slab is bare and stoichiometric. A learned potential (PET-OMat) chose its cut and starting positions, from which r²SCAN relaxed it. A reconstruction may have been missed, and no other thickness was tried.", "The values leave out spin–orbit coupling."], "structure": {"cell": {"a": 5.571, "b": 10.057, "c": 11.302}, "sites": [["Sr", "8i", 0, 0, 0.3553], ["Rh", "8e", 0.25, 0.25, 0], ["Rh", "8f", 0.25, 0.25, 0.25], ["Pt", "4a", 0, 0, 0], ["B", "16m", 0, 0.1668, 0.1289]], "relaxed_in": "r²SCAN", "starting_structure": "a calculated one, made by putting other elements into a structure from the Materials Project or the Crystallography Open Database and relaxing it with the learned potential PET-OMat", "slab": {"atoms": 66, "thickness_A": 13.4, "surface_cell": {"a": 6.3, "b": 11.5, "gamma": 102.4}}}, "values": {"surface_energy_J_per_m2": 1.72, "work_function_eV": 3.04, "tensile_surface_stress_averaged_over_directions_N_per_m": 1.6, "outer_atoms_move_out_from_slab_middle_A": {"Rh": -0.11}}, "ground_state": {"method": "r²SCAN", "program": "dft", "energy_above_hull_meV_per_atom": 0, "magnetic_order": "none"}, "notes_on_the_results": {"notes": ["The cut breaks 17.0 Sr–B (3.26 to 3.36 Å), 17.0 Sr–Rh (3.11 to 3.31 Å), 11.3 Rh–B (2.12 to 2.18 Å), 8.5 Rh–Rh (2.79 to 2.83 Å), 5.7 Sr–Pt (3.23 Å), 5.7 Sr–Sr (3.27 to 3.66 Å) and 2.8 Rh–Pt (2.87 Å) bonds per nm², for the two new faces together.", "Another cut of this face gives 1.75 J/m², as the mean of its two sides."]}, "run_times": {"this_property": ["The learned potential PET-OMat, first guess at the structure, which DFT may not use (11 atoms): 8 s on 4 vCPUs (AMD EPYC).", "The learned potential PET-OMat, screening and relaxations of candidate slabs, 3 runs (at most 112 atoms): from 33 s (1 face) to 6.8 min (14 faces) on 16 vCPUs (AMD EPYC), summing to 8.8 min.", "r²SCAN relaxation in a fixed cell, 5 runs (cell with vacuum): from 22 s (22 atoms, 49 k-points, 5 steps) to 1.9 min (66 atoms, 24 k-points, 5 steps) on 16 vCPUs (AMD EPYC), summing to 5.9 min.", "r²SCAN single point, 9 runs: from 18 s (11 atoms, 1,200 k-points) to 2.2 min (66 atoms, 54 k-points, cell with vacuum) on 16 vCPUs, summing to 10 min.", "Together these used 6.7 vCPU-hours.", "These runs were for 5 cuts of its faces together."]}}